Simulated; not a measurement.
{"formula": "Na2Te", "space_group": "Fm-3m", "property": "relaxed structure and ground state", "method": {"name": "r²SCAN0", "program": "dft", "in_general": "The crystal is relaxed with density functional theory in a plane-wave PAW code, using r²SCAN0, a hybrid of r²SCAN with a quarter of exact exchange, with spin. DFT starts from a learned potential's guess (PET-MAD or PET-OMat) where that lies near the starting structure, and from the starting structure too where the guess goes far. A few collinear magnetic orders are tried wherever a moment survives, and the relaxation keeps the starting symmetry unless such an order lowers it. All this is at 0 K, for perfectly ordered crystals, without zero-point energy, spin–orbit coupling, a Hubbard U or long-range dispersion forces. Here r²SCAN relaxes each crystal first and searches its magnetic orders. r²SCAN0 then relaxes it again on a coarser k-mesh, and its energy is corrected to the usual mesh by the change that r²SCAN shows between the two. In HSE06, where we tested it, that leaves an error of about 2 meV per atom in an insulator, and up to 20 in a metal. Where both functionals give a crystal no moments and a gap of over 0.15 eV, and r²SCAN shows that the coarser mesh displaces its structure, that is corrected in the same way.", "caveats": ["Spin–orbit coupling, which is left out, may narrow this gap. In our tests on 257 tellurides, pooled over methods from PBE and r²SCAN to hybrids and G₀W₀, it took 0.2 eV off the gap in the median, and up to 0.6."]}, "structure": {"cell": {"a": 7.268}, "sites": [["Na", "8c", 0.25, 0.25, 0.25], ["Te", "4a", 0, 0, 0]], "relaxed_in": "r²SCAN0", "starting_structure": "a measured one from the Crystallography Open Database", "before_relaxation": {"space_group": "Fm-3m", "cell": {"a": 7.331}, "sites": [["Na", "8c", 0.25, 0.25, 0.25], ["Te", "4a", 0, 0, 0]]}}, "values": {"volume_Å3_per_atom": 31.99, "density_g_per_cm3": 3.0, "formation_energy_eV_per_atom": -1.193, "band_gap_eV": 3.85, "least_direct_gap_eV": 3.85, "magnetic_order": "none"}, "measured": ["Measured at an unlisted temperature: a = 7.331 Å (Klemm et al., Zeitschrift für anorganische und allgemeine Chemie 241, 281, 1939; COD 1538741). Cells that old were often given in kX units, and so may be 0.2% too short. The relaxed volume is 2.6% smaller."], "notes_on_the_results": {"notes": ["Relaxed Na₂Te: space group Fm-3m, 3 atoms in the primitive cell, 31.99 Å³ per atom, 3.00 g/cm³", "Neighbours: Na has 4 Te at 3.15 Å [NaTe₄ tetrahedron]. Te has 8 Na at 3.15 Å [TeNa₈ cube]. The shortest Na–Na distance is 3.63 Å.", "Formation energy: −1.193 eV per atom, from bcc Na (space group Im-3m) and trigonal Te (space group P3_121).", "Magnetism: no moments.", "r²SCAN had relaxed the crystal to 32.14 Å³ per atom.", "Band gap (r²SCAN0): 3.85 eV, direct, at Γ. Spin–orbit coupling, which is left out, may narrow this gap. In our tests on 257 tellurides, pooled over methods from PBE and r²SCAN to hybrids and G₀W₀, it took 0.2 eV off the gap in the median, and up to 0.6. On this structure r²SCAN's gap is 2.68 eV, and direct."]}, "run_times": {"this_calculation": ["The learned potential PET-MAD, first guess at the structure, which DFT may not use (3 atoms): 10 s on 4 vCPUs (AMD EPYC).", "r²SCAN single point, 4 runs (3 atoms): from 1 s (432 k-points) to 3 s (7×7×7 k-mesh) on 4 vCPUs (AMD EPYC), summing to 8 s.", "r²SCAN relaxation (3 atoms, 5×5×5 k-mesh, 4 steps): 3 s on 4 vCPUs (AMD EPYC).", "r²SCAN0 relaxation (3 atoms, 4×4×4 k-mesh, 3 steps): 10 s on 16 vCPUs (AMD EPYC).", "r²SCAN single point with band energies, 2 runs (3 atoms, 5×5×5 k-mesh): 1 s (bands at 2 k-points) and 2 s (bands at 29 k-points) on 4 vCPUs (AMD EPYC).", "r²SCAN0 single point (3 atoms, 5×5×5 k-mesh): 5 s on 16 vCPUs (Intel Xeon).", "Together these used 5.6 vCPU-minutes."]}}